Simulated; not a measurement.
{"formula": "Zr6RhAs2", "space_group": "P-62m", "property": "Bader charges", "method": {"name": "r²SCAN, with Bader's analysis of the density", "program": "our DFT code", "known_error": "In our tests on over 100 crystals, our DFT code's and VASP's mean charges of an element differed by 0.01 e in the median, and by about 0.3 e at most, in perchlorates, where our DFT code's match a calculation with all the electrons."}, "notes": ["Sites are numbered by element in the order of the structure's list, and are given only where an element's atoms differ by 0.05 e or more.", "A Bader charge is not an oxidation state: in a salt it's usually smaller, and in an alloy it also counts how the atoms share the space.", "Our own script averages the atoms' charges, and gives any maximum of the density on a bond between two like atoms of a non-metal or metalloid to those atoms.", "Electrons between the atoms, as in an electride, count as an atom's unless the density has a maximum there."], "structure": {"cell": {"a": 7.588, "c": 3.603}, "sites": [["Zr", "3f", 0.4146, 0, 0], ["Zr", "3g", 0.7446, 0, 0.5], ["Rh", "1a", 0, 0, 0], ["As", "2d", "1/3", "2/3", 0.5]], "relaxed_in": "r²SCAN", "starting_structure": "a calculated one from the Alexandria database"}, "values": {"mean_charges_e": {"Zr": 1.02, "Rh": -2.37, "As": -1.87}, "charges_of_unlike_sites_e": {"Zr1": 0.97, "Zr2": 1.07}, "mean_basin_volumes_Å3": {"Zr": 17.3, "Rh": 25.1, "As": 25.4}}, "ground_state": {"method": "r²SCAN", "program": "our DFT code", "energy_above_hull_meV_per_atom": 24, "magnetic_order": "none"}, "run_times": {"this_property": ["Our DFT code, r²SCAN single point with Bader charges (9 atoms, 686 k-points): 42 s on 4 vCPUs (AMD EPYC)."]}}